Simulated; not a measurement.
{"material": "amorphous SiO₂/largely crystalline HfO₂ with an oxide layer of 50% V and 50% Zr", "family": "dipole layers between amorphous silica and largely crystalline hafnia", "design": {"dopant": "V", "codopant": "Zr", "share": 50}, "added_cations_1e14_per_cm2": {"V": 3.63, "Zr": 3.63}, "method": "Learned potentials made this structure. NEP89 quenched the two films, and PET-MAD relaxed them, and then, with every mass set to 25 u, melted the middle of the stack at 5000 K, held it at 3200 K for 4.5 ps, cooled it to 1400 K in 9 ps and then to 100 K, and relaxed it. r²SCAN at 500 eV (PAW, Γ point, dipole correction) then relaxed it for up to 12 steps, towards 0.12 eV/Å. Atoms tagged 0 stayed where the potentials put them, and those tagged 2 moved as one body. The undoped stacks' and crystalline oxides' values were calculated beforehand in the DFT code, with the same PAW files. A threshold shift is the vacuum step of a blank, which is the same stack with a layer of HfO₂, less this stack's.", "check_against_measurements": "This method missed its check: for six elements, differences between mean shifts were 0.32 V off, where 0.25 was allowed and predicting no change gives 0.44. That supports a large change's direction, and not its size. The other quantities are unchecked. No measured shift was compared for V. No measured shift was compared for Zr.", "limits": "There is no silicon channel, gate metal or fixed charge, and the layer was put at the interface by hand. The potentials have no explicit long-range electrostatics. PET-MAD's energies favour large dipoles more than r²SCAN's do, so it probably exaggerates differences between layers. The slab's free faces can set its gap. The melt's height is fixed by an assumed volume for each oxide, which the added thickness mostly repeats.", "note": "This is one small glass. Its step scatters from glass to glass by 0.6 to 1.2 V, depending on the layer, so only the mean of many is a prediction. A state's shares are as the DFT code divides it among the atoms, and another division would give other shares.", "zero_of_the_shifts": "The blank only adds HfO₂ to HfO₂, which should shift nothing, yet its vacuum step lies 0.26 ± 0.05 V from that of the stack with no layer, for an unknown cause. So the zero of these shifts is unsure by about that much, and those from the blank were mostly more negative than the measured ones. This layer's mean shift is negative from the blank and positive from the stack with no layer, so the calculation doesn't show which way it moves a threshold.", "threshold_shift_of_all_cells_V": {"mean": -0.211, "standard_error": 0.069, "cells": 127, "mean_from_the_stack_with_no_layer": 0.052}, "r2SCAN": {"vacuum_step_hafnia_less_silica_eV": -1.679, "slab_gap_eV": 1.834, "highest_filled_state_shares": {"O": 0.94, "Si": 0.0, "Hf": 0.05, "V": 0.0, "Zr": 0.0}, "lowest_empty_state_shares": {"O": 0.23, "Si": 0.0, "Hf": 0.02, "V": 0.73, "Zr": 0.02}, "threshold_shift_V": 0.086, "largest_force_left_eV_per_angstrom": 0.096, "dopants": {"V": {"effective_coordination_number": 4.08, "oxygen_bond_angstrom": 1.739, "share_of_its_oxygens_on_Si": 0.06, "share_of_its_oxygens_on_Hf": 0.65}, "Zr": {"effective_coordination_number": 4.82, "oxygen_bond_angstrom": 2.071, "share_of_its_oxygens_on_Si": 0.24, "share_of_its_oxygens_on_Hf": 0.52}}, "Si_O_Si_bridges": 45, "oxygens_on_one_Si": 6, "O_O_bonds": 0}, "structure_from_the_learned_potentials": {"cell_angstrom": [10.5, 10.5, 29.0], "elements": "O O O Si O Si O Si O O O Si Si O Si O Si O O Si O O O Si Si O O O Si Si O Si O Si O Si O Si O Si O O Si O Si O O O O Si O O O O O O O O O O Si O Si O Si O O O O O Si O O O O O Hf O Hf Hf Hf Hf O O O O Hf O O Hf O O Hf O O Hf O O Hf O O O Hf O O O O Hf O Hf Hf O O O Hf O Hf O Hf O Hf O O Hf O O O O O O O O O O Hf Hf O Hf O Hf O O Hf O V O V O O O V O Zr O O O Zr O Zr O V O Zr O O O O O O O", "tags": "00010110010111000001011011011100011010101001101101001010110000110101000111112111221121212222221222112111212122122211121211122221211211212212211211111111111111111111111111", "positions_angstrom": [[5.747, 2.725, 7.37], [1.735, 3.892, 5.402], [0.318, 4.396, 7.548], [6.093, 3.281, 8.82], [6.294, 5.914, 7.23], [3.889, 6.055, 12.483], [2.092, 3.822, 9.604], [0.259, 4.372, 5.921], [9.318, 0.576, 5.14], [9.205, 7.247, 16.337], [5.131, 6.697, 5.134], [9.257, 0.068, 11.127], [0.93, 4.834, 8.982], [8.11, 2.981, 14.187], [8.843, 1.992, 5.8], [10.344, 5.91, 5.518], [7.461, 5.685, 8.332], [9.013, 8.357, 5.78], [1.593, 8.544, 7.504], [6.47, 9.537, 10.73], [6.5, 4.325, 5.179], [5.729, 9.062, 9.382], [9.935, 9.39, 12.073], [5.953, 2.95, 5.781], [1.73, 7.844, 8.989], [6.694, 8.243, 11.664], [3.918, 0.04, 8.367], [10.072, 4.951, 9.883], [9.519, 5.144, 11.408], [4.3, 8.979, 8.676], [9.634, 3.344, 5.31], [9.035, 6.769, 5.982], [1.346, 0.962, 8.172], [3.536, 3.788, 10.392], [6.546, 2.617, 12.199], [6.416, 5.857, 5.601], [0.706, 8.15, 10.18], [2.049, 9.017, 6.021], [6.306, 1.99, 9.743], [10.226, 0.905, 8.203], [6.921, 6.463, 9.649], [4.352, 7.884, 7.473], [3.193, 3.701, 6.13], [1.705, 6.24, 8.764], [6.792, 6.684, 11.26], [0.735, 9.336, 5.164], [3.151, 8.354, 9.624], [5.434, 6.12, 11.974], [9.304, 1.963, 7.369], [5.581, 1.786, 11.184], [8.743, 6.346, 7.555], [9.842, 10.011, 7.476], [0.219, 5.991, 12.07], [4.4, 3.028, 5.217], [7.935, 10.043, 10.354], [3.531, 5.275, 6.611], [4.827, 4.159, 9.422], [4.051, 2.37, 11.066], [7.236, 1.981, 5.465], [2.794, 10.474, 6.129], [9.833, 9.723, 5.876], [7.792, 6.409, 5.026], [8.138, 2.608, 12.627], [9.133, 3.663, 11.905], [3.943, 6.858, 6.237], [9.994, 0.809, 9.845], [7.516, 4.09, 8.649], [8.168, 6.005, 11.76], [2.828, 7.73, 5.424], [3.059, 2.506, 7.252], [2.815, 0.906, 7.482], [5.603, 0.193, 11.496], [1.979, 0.243, 19.582], [2.867, 7.304, 12.41], [7.708, 3.166, 18.204], [5.643, 2.992, 15.924], [0.532, 5.557, 23.543], [1.06, 4.565, 14.518], [9.557, 4.05, 18.399], [0.479, 1.494, 19.855], [2.282, 8.221, 22.438], [7.53, 5.558, 23.543], [3.287, 2.681, 14.146], [4.376, 10.15, 18.984], [7.532, 6.81, 21.959], [9.178, 5.603, 19.532], [9.281, 8.221, 22.441], [5.703, 2.302, 20.235], [7.529, 4.086, 22.155], [5.778, 2.97, 22.445], [0.53, 9.336, 22.155], [9.279, 4.41, 23.97], [7.532, 0.305, 23.549], [7.529, 1.559, 21.967], [3.006, 4.113, 16.276], [0.531, 0.304, 23.549], [5.785, 9.658, 23.971], [2.281, 4.407, 23.973], [2.466, 9.018, 18.643], [2.309, 2.738, 20.304], [7.533, 9.338, 22.152], [7.027, 0.216, 18.462], [5.656, 9.294, 17.613], [6.015, 5.527, 19.943], [5.776, 1.602, 23.922], [3.868, 5.534, 14.102], [2.279, 6.85, 23.911], [0.482, 6.776, 19.777], [5.78, 6.852, 23.913], [4.029, 5.557, 23.541], [7.475, 6.894, 19.837], [4.027, 4.084, 22.153], [9.279, 9.656, 23.973], [9.282, 1.6, 23.922], [0.304, 5.961, 15.921], [7.65, 9.507, 16.344], [7.539, 3.433, 15.979], [2.278, 1.597, 23.924], [7.544, 1.788, 19.685], [5.778, 4.412, 23.967], [3.907, 1.369, 19.841], [5.775, 8.038, 20.32], [2.327, 5.472, 20.002], [2.278, 2.967, 22.448], [0.53, 6.809, 21.958], [4.031, 6.81, 21.958], [2.283, 9.655, 23.968], [7.655, 7.739, 14.478], [9.283, 6.85, 23.915], [8.442, 1.523, 16.422], [0.77, 8.063, 18.36], [0.53, 1.557, 21.966], [10.138, 9.957, 16.522], [1.867, 1.44, 15.892], [9.279, 2.969, 22.447], [4.298, 6.497, 19.868], [4.028, 1.558, 21.966], [5.783, 8.221, 22.439], [5.505, 7.757, 16.014], [4.033, 0.304, 23.549], [4.035, 9.337, 22.155], [9.393, 0.609, 18.929], [2.395, 4.091, 18.571], [0.531, 4.084, 22.156], [2.713, 4.169, 14.59], [0.668, 2.808, 18.359], [1.256, 10.393, 15.814], [0.871, 9.814, 14.281], [9.289, 2.799, 20.301], [3.286, 4.807, 11.634], [7.245, 7.144, 16.055], [8.777, 1.158, 12.263], [4.016, 6.316, 16.438], [2.19, 6.698, 16.121], [2.408, 9.464, 16.602], [9.285, 7.946, 20.369], [4.051, 1.898, 16.148], [0.151, 7.316, 14.27], [0.886, 7.817, 12.157], [4.087, 7.77, 18.112], [8.549, 0.14, 17.281], [6.904, 5.503, 15.972], [9.436, 8.703, 14.848], [3.646, 2.364, 18.12], [2.386, 7.977, 20.356], [4.057, 5.258, 18.143], [4.936, 0.167, 16.357], [7.079, 7.607, 17.943], [9.347, 4.464, 16.439], [0.754, 5.336, 17.961]]}, "structure_after_r2SCAN": {"cell_angstrom": [10.5, 10.5, 29.0], "elements": "O O O Si O Si O Si O O O Si Si O Si O Si O O Si O O O Si Si O O O Si Si O Si O Si O Si O Si O Si O O Si O Si O O O O Si O O O O O O O O O O Si O Si O Si O O O O O Si O O O O O Hf O Hf Hf Hf Hf O O O O Hf O O Hf O O Hf O O Hf O O Hf O O O Hf O O O O Hf O Hf Hf O O O Hf O Hf O Hf O Hf O O Hf O O O O O O O O O O Hf Hf O Hf O Hf O O Hf O V O V O O O V O Zr O O O Zr O Zr O V O Zr O O O O O O O", "tags": "00010110010111000001011011011100011010101001101101001010110000110101000111112111221121212222221222112111212122122211121211122221211211212212211211111111111111111111111111", "positions_angstrom": [[5.747, 2.725, 7.37], [1.735, 3.892, 5.402], [0.318, 4.396, 7.548], [6.093, 3.287, 8.812], [6.294, 5.914, 7.23], [4.026, 6.139, 12.342], [2.096, 3.848, 9.609], [0.259, 4.372, 5.921], [9.318, 0.576, 5.14], [9.42, 7.632, 16.024], [5.131, 6.697, 5.134], [9.261, 0.119, 11.141], [0.957, 4.866, 8.956], [8.245, 3.212, 14.051], [8.843, 1.992, 5.8], [10.344, 5.91, 5.518], [7.461, 5.685, 8.332], [9.013, 8.357, 5.78], [1.593, 8.544, 7.504], [6.456, 9.577, 10.731], [6.5, 4.325, 5.179], [5.73, 9.087, 9.381], [9.917, 9.449, 12.143], [5.953, 2.95, 5.781], [1.726, 7.865, 8.971], [6.681, 8.279, 11.65], [3.918, 0.04, 8.367], [10.102, 5.064, 9.827], [9.59, 5.218, 11.359], [4.302, 8.984, 8.671], [9.634, 3.344, 5.31], [9.035, 6.769, 5.982], [1.346, 0.962, 8.172], [3.548, 3.816, 10.378], [6.569, 2.631, 12.188], [6.416, 5.857, 5.601], [0.656, 8.214, 10.11], [2.049, 9.017, 6.021], [6.3, 1.998, 9.739], [10.226, 0.905, 8.203], [7.002, 6.519, 9.625], [4.352, 7.884, 7.473], [3.193, 3.701, 6.13], [1.753, 6.261, 8.76], [6.895, 6.742, 11.222], [0.735, 9.336, 5.164], [3.14, 8.378, 9.617], [5.557, 6.08, 11.843], [9.304, 1.963, 7.369], [5.581, 1.813, 11.182], [8.743, 6.346, 7.555], [9.842, 10.011, 7.476], [0.327, 6.014, 12.03], [4.4, 3.028, 5.217], [7.928, 10.096, 10.395], [3.531, 5.275, 6.611], [4.832, 4.175, 9.402], [4.055, 2.404, 11.061], [7.236, 1.981, 5.465], [2.794, 10.474, 6.129], [9.833, 9.723, 5.876], [7.792, 6.409, 5.026], [8.178, 2.698, 12.544], [9.128, 3.713, 11.716], [3.943, 6.858, 6.237], [10.001, 0.815, 9.847], [7.516, 4.09, 8.649], [8.281, 6.118, 11.749], [2.828, 7.73, 5.424], [3.059, 2.506, 7.252], [2.815, 0.906, 7.482], [5.582, 0.223, 11.5], [2.304, 0.57, 19.215], [3.019, 7.391, 12.222], [7.987, 3.507, 17.939], [5.851, 3.421, 15.702], [0.87, 5.883, 23.207], [1.211, 4.909, 14.363], [9.857, 4.384, 18.138], [0.818, 1.821, 19.518], [2.62, 8.548, 22.102], [7.868, 5.884, 23.207], [3.458, 3.002, 13.91], [4.7, 10.475, 18.647], [7.87, 7.136, 21.624], [9.477, 5.941, 19.257], [9.619, 8.547, 22.105], [6.039, 2.602, 19.911], [7.867, 4.412, 21.82], [6.116, 3.296, 22.109], [0.868, 9.662, 21.82], [9.617, 4.736, 23.634], [7.87, 0.631, 23.213], [7.867, 1.885, 21.632], [3.162, 4.334, 16.084], [0.869, 0.63, 23.214], [6.123, 9.984, 23.635], [2.619, 4.734, 23.637], [2.789, 9.343, 18.284], [2.632, 3.053, 19.988], [7.871, 9.665, 21.816], [7.373, 0.528, 18.129], [5.979, 9.654, 17.273], [6.36, 5.885, 19.574], [6.114, 1.928, 23.586], [4.079, 5.766, 13.974], [2.617, 7.176, 23.575], [0.81, 7.122, 19.446], [6.118, 7.179, 23.577], [4.367, 5.884, 23.205], [7.808, 7.267, 19.494], [4.365, 4.41, 21.817], [9.617, 9.982, 23.638], [9.62, 1.926, 23.586], [0.543, 6.375, 15.737], [7.979, 9.915, 15.928], [7.75, 3.846, 15.807], [2.616, 1.924, 23.588], [7.864, 2.081, 19.372], [6.116, 4.738, 23.631], [4.232, 1.678, 19.517], [6.11, 8.387, 19.993], [2.689, 5.807, 19.696], [2.616, 3.293, 22.112], [0.868, 7.135, 21.622], [4.369, 7.136, 21.622], [2.621, 9.982, 23.633], [7.934, 8.082, 14.124], [9.621, 7.177, 23.579], [8.802, 1.928, 16.214], [1.096, 8.367, 17.985], [0.868, 1.884, 21.63], [10.449, 10.305, 16.11], [2.16, 1.752, 15.672], [9.617, 3.296, 22.111], [4.636, 6.833, 19.527], [4.366, 1.885, 21.63], [6.121, 8.548, 22.103], [5.795, 8.159, 15.676], [4.371, 0.631, 23.213], [4.373, 9.664, 21.819], [9.747, 0.905, 18.59], [2.718, 4.413, 18.281], [0.869, 4.41, 21.82], [2.848, 4.452, 14.435], [0.984, 3.155, 18.052], [1.595, 10.698, 15.451], [1.254, 10.219, 13.885], [9.615, 3.104, 19.97], [3.338, 4.868, 11.602], [7.54, 7.528, 15.717], [8.827, 1.224, 12.282], [4.353, 6.671, 16.124], [2.496, 6.967, 15.857], [2.737, 9.744, 16.239], [9.629, 8.302, 20.026], [4.322, 2.23, 15.857], [0.433, 7.7, 14.066], [1.045, 7.833, 12.053], [4.415, 8.101, 17.795], [8.903, 0.488, 16.949], [7.135, 5.887, 15.667], [9.65, 9.156, 14.418], [3.989, 2.701, 17.84], [2.692, 8.323, 20.008], [4.387, 5.582, 17.801], [5.277, 0.537, 16.028], [7.392, 8.007, 17.604], [9.574, 4.877, 16.211], [1.038, 5.674, 17.727]]}, "run_times": ["melt and quench of 2 cells with the learned potential PET-MAD, 64 runs (170 atoms): 2,926 to 6,431 s each on 4 vCPUs (AMD EPYC, Intel Xeon).", "r²SCAN relaxation, 128 runs (170 atoms): 110 to 1,240 s each on 16 vCPUs (AMD EPYC, Intel Xeon).", "HSE06 single point, 3 runs (170 atoms): 637 to 2,384 s each on 16 vCPUs (AMD EPYC, Intel Xeon)."]}